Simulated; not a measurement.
{"material": "amorphous SiO₂/largely crystalline HfO₂ with an oxide layer of 75% Lu and 25% Ba", "family": "dipole layers between amorphous silica and largely crystalline hafnia", "design": {"dopant": "Lu", "codopant": "Ba", "share": 25}, "added_cations_1e14_per_cm2": {"Ba": 1.81, "Lu": 5.44}, "method": "Learned potentials made this structure. NEP89 quenched the two films, and PET-MAD relaxed them, and then, with every mass set to 25 u, melted the middle of the stack at 5000 K, held it at 3200 K for 4.5 ps, cooled it to 1400 K in 9 ps and then to 100 K, and relaxed it. r²SCAN at 500 eV (PAW, Γ point, dipole correction) then relaxed it for up to 12 steps, towards 0.12 eV/Å. Atoms tagged 0 stayed where the potentials put them, and those tagged 2 moved as one body. The undoped stacks' and crystalline oxides' values were calculated beforehand in the DFT code, with the same PAW files. A threshold shift is the vacuum step of a blank, which is the same stack with a layer of HfO₂, less this stack's.", "check_against_measurements": "This method missed its check: for six elements, differences between mean shifts were 0.32 V off, where 0.25 was allowed and predicting no change gives 0.44. That supports a large change's direction, and not its size. The other quantities are unchecked. No measured shift was compared for Ba. No measured shift was compared for Lu.", "limits": "There is no silicon channel, gate metal or fixed charge, and the layer was put at the interface by hand. The potentials have no explicit long-range electrostatics. PET-MAD's energies favour large dipoles more than r²SCAN's do, so it probably exaggerates differences between layers. The slab's free faces can set its gap. The melt's height is fixed by an assumed volume for each oxide, which the added thickness mostly repeats.", "note": "This is one small glass. Its step scatters from glass to glass by 0.6 to 1.2 V, depending on the layer, so only the mean of many is a prediction. A state's shares are as the DFT code divides it among the atoms, and another division would give other shares.", "zero_of_the_shifts": "The blank only adds HfO₂ to HfO₂, which should shift nothing, yet its vacuum step lies 0.26 ± 0.05 V from that of the stack with no layer, for an unknown cause. So the zero of these shifts is unsure by about that much, and those from the blank were mostly more negative than the measured ones.", "threshold_shift_of_all_cells_V": {"mean": -0.548, "standard_error": 0.073, "cells": 128, "mean_from_the_stack_with_no_layer": -0.284}, "r2SCAN": {"vacuum_step_hafnia_less_silica_eV": -1.762, "slab_gap_eV": 4.165, "highest_filled_state_shares": {"Si": 0.0, "O": 0.92, "Hf": 0.04, "Lu": 0.04, "Ba": 0.01}, "lowest_empty_state_shares": {"Si": 0.0, "O": 0.41, "Hf": 0.58, "Lu": 0.0, "Ba": 0.0}, "threshold_shift_V": -0.091, "largest_force_left_eV_per_angstrom": 0.098, "dopants": {"Ba": {"effective_coordination_number": 6.09, "oxygen_bond_angstrom": 2.779, "share_of_its_oxygens_on_Si": 0.67, "share_of_its_oxygens_on_Hf": 0.33}, "Lu": {"effective_coordination_number": 4.96, "oxygen_bond_angstrom": 2.18, "share_of_its_oxygens_on_Si": 0.52, "share_of_its_oxygens_on_Hf": 0.48}}, "Si_O_Si_bridges": 41, "oxygens_on_one_Si": 14, "O_O_bonds": 0}, "structure_from_the_learned_potentials": {"cell_angstrom": [10.5, 10.5, 29.0], "elements": "Si Si Si O O O O O Si O O O O O O O O O Si O Si O O O Si O O O O O Si O Si O O Si Si O Si Si Si O O O Si O O O Si O O Si O Si Si O O O O O O O O Si O O O Si Si O Si Si Hf O O Hf Hf O Hf O O O O O O Hf O Hf O Hf Hf O O Hf Hf O O O O Hf O O Hf O O O O Hf Hf Hf O Hf O O O O O Hf O O O O O Hf O Hf Hf O Hf O O O Hf O Hf O O O O O Hf O O O Lu O Lu O O O O Ba Lu Lu O O Ba O O O O Lu Lu", "tags": "1010001100100101101101001010101101011000111101100110110100011001010110001221222122211212222212121222111211211122111121211121212211112222212111211111111111111111111", "positions_angstrom": [[7.74, 9.995, 15.857], [5.356, 6.507, 5.846], [5.556, 1.539, 9.181], [4.18, 5.397, 5.685], [1.628, 4.806, 5.614], [1.114, 8.47, 7.78], [4.895, 2.126, 10.524], [7.004, 9.381, 11.736], [8.049, 5.33, 6.058], [6.78, 2.412, 8.511], [7.482, 1.36, 12.903], [6.089, 2.103, 5.994], [2.906, 4.525, 7.91], [7.663, 9.606, 14.231], [0.042, 10.028, 5.982], [7.753, 3.604, 11.579], [4.458, 9.57, 11.398], [6.75, 5.894, 5.253], [3.115, 5.527, 9.201], [9.953, 6.645, 16.262], [1.043, 8.726, 6.188], [5.652, 8.054, 9.688], [2.514, 9.02, 5.629], [9.442, 9.755, 8.314], [0.344, 1.943, 9.444], [4.476, 9.098, 7.532], [7.272, 8.666, 16.639], [7.927, 3.803, 6.567], [9.433, 10.122, 12.273], [8.487, 1.21, 6.763], [9.013, 3.833, 10.592], [0.669, 0.967, 10.712], [0.017, 8.71, 8.938], [1.755, 5.569, 10.152], [3.513, 2.834, 5.973], [10.489, 0.983, 16.227], [7.648, 2.993, 13.095], [0.571, 7.324, 5.528], [4.574, 1.642, 6.346], [4.758, 7.742, 8.366], [7.89, 10.281, 12.749], [1.481, 9.838, 12.678], [9.361, 10.277, 16.102], [1.386, 4.584, 15.263], [0.358, 5.767, 5.967], [9.341, 2.483, 9.752], [0.615, 9.008, 10.392], [5.62, 6.753, 7.429], [9.351, 6.058, 8.493], [1.415, 3.11, 9.699], [8.758, 5.004, 9.547], [4.083, 9.208, 5.952], [4.24, 5.012, 10.241], [1.357, 4.198, 10.928], [9.804, 0.37, 7.186], [9.652, 7.397, 9.283], [4.896, 7.964, 5.227], [0.142, 5.61, 7.588], [4.504, 1.344, 7.95], [5.878, 3.083, 16.194], [10.323, 4.223, 11.493], [0.369, 1.413, 7.89], [4.37, 0.25, 5.528], [5.811, 9.404, 10.589], [9.456, 5.36, 5.232], [2.3, 3.748, 12.176], [3.315, 7.041, 8.533], [0.39, 10.106, 11.541], [5.905, 4.307, 15.129], [8.207, 6.273, 7.379], [3.06, 4.377, 6.286], [7.349, 2.369, 6.975], [10.125, 7.252, 18.143], [9.878, 5.204, 23.717], [6.381, 8.011, 23.772], [4.619, 10.295, 19.548], [1.131, 9.162, 23.341], [9.88, 10.454, 23.718], [8.128, 3.912, 23.346], [2.727, 1.022, 19.83], [1.13, 7.692, 21.95], [1.128, 5.168, 21.759], [2.878, 5.205, 23.712], [0.943, 0.855, 14.958], [8.198, 6.449, 18.275], [2.88, 1.329, 22.242], [2.937, 3.719, 20.025], [8.131, 9.161, 23.345], [6.376, 2.762, 23.773], [6.378, 1.325, 22.248], [1.129, 3.912, 23.34], [8.127, 2.441, 21.959], [3.835, 4.126, 17.799], [2.88, 6.579, 22.242], [6.551, 2.277, 18.014], [4.638, 10.418, 21.76], [6.355, 6.231, 20.14], [2.88, 8.015, 23.768], [4.635, 5.169, 21.761], [4.63, 3.912, 23.343], [1.196, 8.666, 17.933], [9.608, 9.035, 19.27], [8.089, 10.284, 19.748], [8.13, 7.692, 21.956], [9.875, 2.461, 16.397], [6.33, 1.131, 20.042], [8.128, 5.165, 21.762], [9.817, 2.446, 18.539], [8.038, 4.992, 19.612], [2.843, 2.434, 18.275], [4.632, 7.693, 21.954], [9.877, 1.326, 22.245], [8.775, 3.487, 14.086], [8.284, 3.736, 17.87], [6.457, 9.139, 19.73], [6.252, 3.793, 19.349], [8.129, 10.416, 21.763], [2.984, 7.673, 18.384], [6.379, 5.202, 23.719], [1.459, 6.037, 18.055], [4.688, 1.306, 18.021], [9.783, 3.836, 19.984], [1.128, 10.418, 21.758], [2.847, 5.244, 16.366], [9.882, 8.014, 23.768], [1.05, 10.09, 19.507], [4.633, 9.162, 23.343], [1.127, 2.441, 21.951], [1.208, 4.851, 19.735], [3.782, 2.026, 13.608], [1.081, 3.424, 18.237], [4.052, 9.883, 14.595], [6.381, 6.576, 22.246], [4.63, 2.443, 21.953], [9.878, 6.577, 22.244], [6.38, 10.452, 23.721], [2.881, 10.455, 23.711], [8.196, 1.134, 18.267], [2.877, 2.765, 23.766], [2.943, 7.216, 16.189], [4.564, 4.997, 19.609], [4.634, 6.406, 18.113], [9.88, 2.764, 23.77], [9.975, 1.019, 20.119], [4.607, 1.207, 15.573], [10.09, 6.325, 20.014], [4.454, 3.627, 11.805], [6.713, 0.699, 16.158], [2.827, 9.075, 19.878], [0.717, 0.816, 17.765], [7.075, 5.354, 15.451], [5.349, 7.739, 14.934], [1.862, 2.754, 14.347], [3.425, 0.094, 12.77], [4.442, 5.04, 15.028], [4.526, 9.001, 17.985], [1.003, 8.543, 14.986], [2.904, 6.345, 20.1], [6.197, 0.1, 9.578], [2.868, 2.29, 16.224], [6.149, 3.627, 13.57], [9.116, 4.648, 15.865], [6.381, 7.615, 18.32]]}, "structure_after_r2SCAN": {"cell_angstrom": [10.5, 10.5, 29.0], "elements": "Si Si Si O O O O O Si O O O O O O O O O Si O Si O O O Si O O O O O Si O Si O O Si Si O Si Si Si O O O Si O O O Si O O Si O Si Si O O O O O O O O Si O O O Si Si O Si Si Hf O O Hf Hf O Hf O O O O O O Hf O Hf O Hf Hf O O Hf Hf O O O O Hf O O Hf O O O O Hf Hf Hf O Hf O O O O O Hf O O O O O Hf O Hf Hf O Hf O O O Hf O Hf O O O O O Hf O O O Lu O Lu O O O O Ba Lu Lu O O Ba O O O O Lu Lu", "tags": "1010001100100101101101001010101101011000111101100110110100011001010110001221222122211212222212121222111211211122111121211121212211112222212111211111111111111111111", "positions_angstrom": [[7.813, 10.19, 15.47], [5.356, 6.507, 5.846], [5.564, 1.509, 9.169], [4.18, 5.397, 5.685], [1.628, 4.806, 5.614], [1.114, 8.47, 7.78], [4.856, 1.982, 10.563], [7.637, 9.408, 11.262], [8.049, 5.33, 6.058], [6.78, 2.412, 8.511], [7.644, 1.386, 12.569], [6.089, 2.103, 5.994], [2.906, 4.525, 7.91], [7.797, 9.675, 13.879], [0.042, 10.028, 5.982], [7.706, 3.679, 11.407], [5.148, 9.361, 11.775], [6.75, 5.894, 5.253], [3.122, 5.541, 9.171], [10.027, 6.875, 15.87], [1.043, 8.726, 6.188], [5.706, 8.025, 9.66], [2.514, 9.02, 5.629], [9.442, 9.755, 8.314], [0.404, 1.99, 9.398], [4.476, 9.098, 7.532], [7.313, 8.893, 16.259], [7.927, 3.803, 6.567], [9.823, 10.321, 12.298], [8.487, 1.21, 6.763], [9.033, 3.816, 10.522], [0.99, 1.028, 10.563], [0.017, 8.71, 8.938], [1.772, 5.675, 10.121], [3.513, 2.834, 5.973], [10.554, 1.161, 15.887], [7.7, 3.001, 12.889], [0.571, 7.324, 5.528], [4.574, 1.642, 6.346], [4.758, 7.742, 8.366], [8.205, 10.355, 12.457], [1.914, 9.916, 12.399], [9.414, 10.479, 15.778], [1.45, 4.799, 14.911], [0.358, 5.767, 5.967], [9.39, 2.385, 9.845], [0.668, 9.031, 10.349], [5.62, 6.753, 7.429], [9.351, 6.058, 8.493], [1.341, 3.267, 9.571], [8.765, 4.924, 9.432], [4.083, 9.208, 5.952], [4.271, 5.024, 10.17], [1.332, 4.299, 10.84], [9.804, 0.37, 7.186], [9.659, 7.387, 9.303], [4.896, 7.964, 5.227], [0.142, 5.61, 7.588], [4.504, 1.344, 7.95], [5.927, 3.343, 15.951], [10.31, 4.309, 11.419], [0.369, 1.413, 7.89], [4.37, 0.25, 5.528], [6.159, 9.319, 10.536], [9.456, 5.36, 5.232], [2.31, 3.82, 12.03], [3.315, 7.041, 8.533], [0.694, 10.205, 11.428], [5.98, 4.489, 14.819], [8.207, 6.273, 7.379], [3.06, 4.377, 6.286], [7.349, 2.369, 6.975], [10.212, 7.511, 17.725], [9.963, 5.488, 23.304], [6.467, 8.295, 23.359], [4.698, 10.544, 19.157], [1.217, 9.446, 22.928], [9.965, 10.738, 23.305], [8.214, 4.195, 22.933], [2.818, 1.292, 19.476], [1.215, 7.976, 21.538], [1.214, 5.452, 21.346], [2.964, 5.488, 23.3], [1.001, 0.975, 14.625], [8.278, 6.726, 17.878], [2.965, 1.612, 21.83], [3.034, 4.007, 19.656], [8.217, 9.445, 22.933], [6.462, 3.045, 23.36], [6.464, 1.609, 21.835], [1.215, 4.196, 22.928], [8.213, 2.724, 21.546], [3.898, 4.399, 17.419], [2.966, 6.862, 21.83], [6.644, 2.555, 17.71], [4.724, 10.701, 21.347], [6.435, 6.52, 19.736], [2.966, 8.298, 23.355], [4.72, 5.452, 21.348], [4.716, 4.196, 22.93], [1.276, 8.917, 17.519], [9.705, 9.296, 18.891], [8.183, 10.54, 19.34], [8.216, 7.975, 21.544], [10.028, 2.679, 16.028], [6.435, 1.416, 19.652], [8.214, 5.449, 21.35], [9.912, 2.7, 18.168], [8.131, 5.281, 19.209], [2.946, 2.7, 17.936], [4.718, 7.976, 21.542], [9.963, 1.61, 21.832], [8.847, 3.522, 13.827], [8.384, 3.996, 17.486], [6.541, 9.42, 19.318], [6.345, 4.087, 18.988], [8.214, 10.7, 21.35], [3.072, 7.947, 17.95], [6.464, 5.486, 23.307], [1.541, 6.282, 17.637], [4.784, 1.557, 17.674], [9.862, 4.109, 19.598], [1.214, 10.701, 21.346], [2.928, 5.49, 15.966], [9.968, 8.298, 23.356], [1.126, 10.33, 19.12], [4.719, 9.446, 22.93], [1.213, 2.725, 21.538], [1.292, 5.121, 19.332], [3.865, 2.214, 13.371], [1.174, 3.656, 17.894], [4.176, 10.142, 14.305], [6.466, 6.86, 21.834], [4.716, 2.726, 21.54], [9.964, 6.861, 21.831], [6.466, 10.736, 23.308], [2.966, 10.738, 23.298], [8.281, 1.395, 17.869], [2.963, 3.048, 23.354], [3.046, 7.449, 15.762], [4.642, 5.286, 19.207], [4.707, 6.667, 17.69], [9.966, 3.048, 23.357], [10.052, 1.284, 19.729], [4.693, 1.398, 15.311], [10.178, 6.596, 19.6], [4.493, 3.668, 11.758], [6.828, 0.941, 15.681], [2.908, 9.339, 19.468], [0.774, 1.031, 17.415], [7.169, 5.538, 15.024], [5.448, 7.98, 14.306], [1.884, 2.887, 14.095], [3.804, 0.311, 12.382], [4.522, 5.203, 14.597], [4.597, 9.283, 17.584], [1.122, 8.734, 14.618], [2.989, 6.633, 19.683], [6.175, 0.056, 9.511], [2.914, 2.481, 15.926], [6.213, 3.602, 13.381], [9.209, 4.845, 15.495], [6.435, 7.877, 17.905]]}, "run_times": ["melt and quench of 2 cells with the learned potential PET-MAD, 64 runs (163 atoms): 1,997 to 6,034 s each on 4 vCPUs (AMD EPYC, Intel Xeon).", "r²SCAN relaxation, 128 runs (163 atoms): 150 to 2,032 s each on 16 vCPUs (AMD EPYC, Intel Xeon).", "HSE06 single point, 4 runs (163 atoms): 460 to 1,134 s each on 16 vCPUs (AMD EPYC, Intel Xeon)."]}